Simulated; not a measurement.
{"formula": "LiAlGe", "space_group": "F-43m", "property": "Seebeck coefficient against doping and temperature", "of": {"carriers": "electrons"}, "method": {"name": "Boltzmann equation at a constant relaxation time, on r²SCAN's bands with spin–orbit coupling", "program": "The DFT code and BoltzTraP2 26.3.1", "known_error": "In our tests on 18 doped crystals with gaps under 1 eV in r²SCAN, it missed 76 measured coefficients by 24 μV/K in the median, and nine in ten by under 100."}, "notes": ["BoltzTraP2 interpolated the bands from 202 k-points that symmetry leaves distinct, and misses further points near the edges by about 1 meV.", "Each mass is that of one parabolic band with as many electrons and the same conductivity or Seebeck coefficient. Those are of the electrons alone, and count the undoped crystal's own among them.", "While one sign of carrier conducts, the coefficient depends on how the relaxation time changes with energy, and not on its length. The second set of values has scattering in proportion to the density of states, which in doped crystals missed measurements by more, nearly always falling short, and sometimes had the wrong sign.", "The highest power factor is sought among the dopings of 10¹⁷ to 10²¹ per cm³ that give the coefficient the carriers' own sign, and leave the Fermi level within 0.5 eV of the gap.", "Doping only moves the Fermi level in the static crystal's bands, which is crude at 10²¹ per cm³. Phonon drag and polarons are left out, and whether the crystal can be so doped or so heated isn't calculated."], "caution": "Some of these results are doubtful; see the notes after them.", "structure": {"cell": {"a": 5.968}, "sites": [["Li", "4a", 0, 0, 0], ["Al", "4b", 0.5, 0.5, 0.5], ["Ge", "4c", 0.25, 0.25, 0.25]], "relaxed_in": "r²SCAN", "starting_structure": "a measured one from the Crystallography Open Database"}, "values": {"net_doping_per_cm3": [1e+18, 1e+19, 1e+20, 1e+21], "seebeck_coefficient_microvolt_per_K": {"300 K": [-412, -238, -83, -22], "600 K": [-37, -238, -146, -46], "900 K": [8, -69, -180, -70]}, "seebeck_coefficient_with_scattering_by_density_of_states_microvolt_per_K": {"300 K": [-359, -193, -53, -5], "600 K": [-63, -204, -102, -11], "900 K": [-43, -93, -130, -21]}, "conductivity_over_relaxation_time_1e18_per_ohm_m_s": {"300 K": [0.11, 1.1, 10, 76], "600 K": [0.73, 1.2, 9.7, 76], "900 K": [2.9, 3.0, 9.6, 75]}, "undoped_seebeck_coefficient_microvolt_per_K": {"300 K": -7, "600 K": 9, "900 K": 17}, "undoped_seebeck_coefficient_with_scattering_by_density_of_states_microvolt_per_K": {"300 K": 42, "600 K": -28, "900 K": -37}, "undoped_conductivity_over_relaxation_time_1e18_per_ohm_m_s": {"300 K": 0.026, "600 K": 0.73, "900 K": 2.9}, "undoped_carriers_of_each_sign_per_cm3": {"300 K": 1.2e+17, "600 K": 3.6e+18, "900 K": 1.5e+19}, "fermi_level_above_the_conduction_band_bottom_eV": {"300 K": [-0.06, 0.0, 0.12, 0.49], "600 K": [-0.11, -0.06, 0.1, 0.48], "900 K": [-0.11, -0.08, 0.07, 0.47]}, "conductivity_mass_in_electron_masses": {"300 K": [0.27, 0.27, 0.28, 0.37], "600 K": [0.28, 0.28, 0.29, 0.37], "900 K": [0.29, 0.3, 0.3, 0.38]}, "seebeck_mass_in_electron_masses": {"300 K": [0.62, 0.62, 0.63, 0.75], "600 K": [0.63, 0.63, 0.63, 0.77], "900 K": [0.64, 0.64, 0.65, 0.8]}, "highest_power_factor_over_relaxation_time_1e10_W_per_m_K2_s": {"300 K": 7.7, "600 K": 21, "900 K": 37}, "doping_at_that_power_factor_per_cm3": {"300 K": 4e+19, "600 K": 1e+20, "900 K": 3e+20}, "seebeck_coefficient_at_that_power_factor_microvolt_per_K": {"300 K": -136, "600 K": -133, "900 K": -119}, "gap_of_these_bands_eV": 0.23}, "ground_state": {"method": "r²SCAN", "program": "dft", "energy_above_hull_meV_per_atom": 0, "magnetic_order": "none"}, "notes_on_the_results": {"notes": ["The undoped crystal's own electrons and holes change the coefficient by 10 μV/K or more up to 10¹⁸ per cm³ at 300 K, up to 10¹⁹ at 600 K and up to 10²⁰ at 900 K, and the second set's often at heavier doping and lower temperature too. Those values, of which some even have their sign reversed, hang on the gap, and on giving electrons and holes the same relaxation time. r²SCAN usually makes a gap too narrow. HSE06 gives these bands a gap of 0.35 eV.", "The bands have a gap of 0.23 eV, against a gap of 0.30 eV without spin–orbit coupling.", "Within 0.3 eV of their bottom, the conduction bands have minima at X (3 valleys). Valleys with a barrier of under 15 meV between them count as one.", "The undoped values hang on the gap, and the coefficient above all on the assumption that electrons and holes have the same relaxation time. At 300, 600 and 900 K the two sets disagree even in its sign, so the bands alone don't settle it.", "The remaining notes are on the crystal's structure and ground state.", "Learned potentials relaxed some other structures of this formula and put them higher, and DFT didn't calculate them, so one may still be lower.", "In r²SCAN, a gap as narrow as this crystal's is often half the real one, or less."]}, "run_times": {"this_property": ["r²SCAN+SOC single point with band energies, 4 runs (3 atoms, 7×7×7 k-mesh): from 8 s (bands at 35 k-points) to 10 s (bands at 73 k-points) on 4 vCPUs (AMD EPYC), summing to 36 s.", "BoltzTraP2, band interpolation and Boltzmann transport (3 atoms, 10 bands, 202 irreducible k-points): 22 s on 4 vCPUs (AMD EPYC).", "BoltzTraP2, band interpolation and search for valleys (3 atoms, 10 bands, 202 irreducible k-points): 29 s on 4 vCPUs (AMD EPYC).", "Together these used 5.8 vCPU-minutes."]}}